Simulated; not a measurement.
{"material": "amorphous SiO₂/largely crystalline HfO₂ with an oxide layer of 50% Al and 50% Mg, at 3.6×10¹⁴ cations/cm²", "family": "thinner and thicker dipole layers between amorphous silica and largely crystalline hafnia", "design": {"dopant": "Mg", "codopant": "Al", "share": 50, "cations": 4}, "added_cations_1e14_per_cm2": {"Al": 1.81, "Mg": 1.81}, "method": "Learned potentials made this structure. NEP89 quenched the two films, and PET-MAD relaxed them, and then, with every mass set to 25 u, melted the middle of the stack at 5000 K, held it at 3200 K for 4.5 ps, cooled it to 1400 K in 9 ps and then to 100 K, and relaxed it. r²SCAN at 500 eV (PAW, Γ point, dipole correction) then relaxed it for up to 12 steps, towards 0.12 eV/Å. Atoms tagged 0 stayed where the potentials put them, and those tagged 2 moved as one body. The undoped stacks' and crystalline oxides' values were calculated beforehand in the DFT code, with the same PAW files. A threshold shift is the vacuum step of a blank, which is the same stack with a layer of HfO₂, less this stack's. The blank's layer has as many cations as this one. What HSE06 adds to the blank is taken from a blank with eight. No cell was tested for whether bonds still join the silica to the hafnia.", "check_against_measurements": "At this dose the method failed its check. With La, Al and Y, mean shifts from the blank were 0.165 V off, where predicting no shift gives 0.166, though the three came out in the measured order. From the stack with no layer, which wasn't the check's zero, they were 0.05 V off. The measured values were interpolated or scaled from other doses, and the other elements and quantities are unchecked at this one. Measured with Al alone, in other stacks: +40 mV for each 10¹⁴/cm² (Suarez-Segovia et al., IEEE Electron Device Letters), and +0.12 V for 0.56 nm of its oxide (Zheng et al., IEEE Transactions on Electron Devices, 2022). Measured with Mg alone, in other stacks: −0.2 V (Ritzenthaler et al., ICICDT 2015) and −0.5 V (Sato et al., VLSI Symposium 2008), both at unknown doses.", "limits": "There is no silicon channel, gate metal or fixed charge, and the layer was put at the interface by hand. The potentials have no explicit long-range electrostatics. PET-MAD's energies favour large dipoles more than r²SCAN's do, so it probably exaggerates differences between layers. The slab's free faces can set its gap. The melt's height is fixed by an assumed volume for each oxide, which the added thickness mostly repeats.", "note": "This is one small glass. Its step scatters from glass to glass by 0.6 to 1.2 V, depending on the layer, so only the mean of many is a prediction. A state's shares are as the DFT code divides it among the atoms, and another division would give other shares.", "zero_of_the_shifts": "The blank only adds HfO₂ to HfO₂, which should shift nothing, yet its vacuum step lies 0.21 ± 0.05 V from that of the stack with no layer, for an unknown cause. So the zero of these shifts is unsure by about that much, and those from the blank were mostly more negative than the measured ones. This layer's mean shift is negative from the blank and positive from the stack with no layer, so the calculation doesn't show which way it moves a threshold.", "threshold_shift_of_all_cells_V": {"mean": -0.054, "standard_error": 0.075, "cells": 126, "mean_from_the_stack_with_no_layer": 0.156}, "r2SCAN": {"vacuum_step_hafnia_less_silica_eV": -0.147, "slab_gap_eV": 4.283, "highest_filled_state_shares": {"O": 0.94, "Si": 0.0, "Hf": 0.04, "Al": 0.02, "Mg": 0.0}, "lowest_empty_state_shares": {"O": 0.71, "Si": 0.26, "Hf": 0.01, "Al": 0.0, "Mg": 0.03}, "threshold_shift_V": -0.614, "largest_force_left_eV_per_angstrom": 0.11, "dopants": {"Al": {"effective_coordination_number": 3.72, "oxygen_bond_angstrom": 1.742, "share_of_its_oxygens_on_Si": 0.5, "share_of_its_oxygens_on_Hf": 0.5}, "Mg": {"effective_coordination_number": 3.85, "oxygen_bond_angstrom": 1.977, "share_of_its_oxygens_on_Si": 0.89, "share_of_its_oxygens_on_Hf": 0.11}}, "Si_O_Si_bridges": 44, "oxygens_on_one_Si": 8, "O_O_bonds": 0}, "structure_from_the_learned_potentials": {"cell_angstrom": [10.5, 10.5, 28.0], "elements": "O Si O O O Si Si Si Si O O Si O O Si O O Si O O O Si O O O O O Si Si Si O O O O O Si O Si O Si O O O Si Si O O O Si Si O O Si O Si O O O O O O Si O O Si O O O O O O Si Hf O O Hf O Hf O Hf O O Hf O Hf O O O O O Hf Hf Hf O O Hf O O O Hf O Hf O Hf O O O O Hf Hf Hf Hf O Hf O O O Hf O O O O O Hf O Hf O O O O Hf O O O O Hf O O O O O Hf O O Al Mg O O Mg Al O O O", "tags": "000101101000011110101101111000110100010111000001100111101000011001010111222211211122221111112221221122221111221112222112212122111112211121222211111111111", "positions_angstrom": [[9.705, 2.914, 5.554], [5.353, 4.503, 6.965], [2.316, 9.972, 6.079], [6.158, 3.514, 10.824], [0.91, 6.389, 7.894], [9.186, 7.794, 12.452], [5.38, 0.214, 13.33], [0.956, 6.766, 6.295], [1.688, 6.791, 13.345], [6.154, 0.969, 8.16], [7.594, 1.298, 5.992], [10.492, 2.656, 8.704], [0.578, 3.699, 7.609], [6.877, 8.545, 10.208], [5.014, 2.525, 11.389], [1.741, 7.38, 10.276], [2.334, 9.899, 10.395], [9.18, 1.547, 6.331], [4.288, 8.1, 11.004], [6.654, 5.392, 6.585], [1.296, 3.113, 11.981], [2.706, 8.418, 11.018], [1.204, 1.643, 9.082], [10.289, 10.385, 10.463], [2.015, 6.47, 14.86], [5.345, 10.353, 10.435], [8.136, 7.194, 13.53], [7.882, 5.614, 7.591], [3.874, 9.891, 6.615], [2.011, 6.292, 9.08], [0.068, 7.014, 13.013], [6.539, 6.078, 10.377], [5.508, 2.968, 6.448], [2.23, 5.558, 12.434], [10.183, 0.298, 5.981], [0.75, 9.684, 6.544], [4.953, 0.424, 5.913], [7.648, 7.191, 9.902], [9.308, 1.839, 7.929], [2.452, 3.983, 12.844], [9.484, 1.633, 12.162], [3.731, 3.399, 11.925], [0.666, 5.363, 5.472], [6.073, 1.426, 6.595], [3.725, 6.947, 6.778], [9.153, 5.271, 6.746], [5.13, 4.514, 8.586], [2.172, 4.819, 9.615], [10.118, 3.081, 11.748], [10.303, 4.247, 6.288], [4.221, 5.457, 6.32], [10.008, 3.245, 10.11], [1.072, 10.495, 9.524], [9.227, 9.395, 12.568], [6.329, 4.628, 9.695], [3.804, 10.355, 8.179], [9.402, 4.206, 12.541], [2.442, 7.147, 5.842], [4.506, 8.368, 6.54], [0.769, 9.697, 8.177], [0.193, 8.203, 6.078], [5.658, 8.971, 11.151], [6.091, 9.37, 12.639], [7.91, 7.113, 8.241], [4.909, 0.551, 9.129], [2.302, 8.245, 12.666], [7.689, 4.542, 8.812], [4.268, 1.92, 9.96], [3.37, 6.848, 8.374], [3.827, 0.067, 12.96], [8.925, 7.231, 10.927], [10.127, 0.157, 12.071], [0.824, 6.597, 22.089], [0.816, 2.594, 20.521], [0.824, 5.12, 20.705], [4.322, 1.343, 22.102], [0.832, 3.692, 16.707], [2.522, 10.176, 17.052], [2.573, 5.446, 22.522], [0.916, 2.385, 18.386], [6.443, 6.132, 15.646], [6.009, 1.328, 18.407], [6.071, 4.006, 20.995], [6.074, 0.194, 22.528], [0.82, 1.34, 22.101], [7.82, 10.373, 20.707], [1.167, 6.027, 17.434], [4.264, 3.738, 16.711], [2.563, 8.655, 18.735], [5.982, 3.769, 18.867], [5.848, 4.98, 17.112], [4.186, 2.413, 18.344], [7.822, 6.596, 22.092], [4.318, 7.843, 20.514], [0.822, 10.375, 20.7], [9.772, 4.932, 17.215], [2.57, 2.636, 22.476], [7.817, 2.596, 20.516], [0.617, 8.943, 16.95], [9.632, 10.396, 17.261], [6.074, 7.886, 22.469], [7.821, 1.344, 22.1], [4.323, 10.371, 20.713], [2.572, 4.004, 21.0], [9.666, 3.76, 18.889], [4.438, 9.018, 16.897], [9.574, 1.289, 18.689], [7.82, 3.944, 17.032], [6.072, 9.258, 20.997], [9.571, 9.26, 20.986], [5.871, 0.007, 16.81], [2.517, 4.927, 16.244], [0.996, 0.182, 12.846], [4.322, 6.59, 22.097], [2.566, 7.889, 22.467], [9.564, 2.64, 22.478], [7.818, 7.846, 20.507], [0.658, 7.655, 18.39], [2.394, 9.739, 15.208], [9.573, 5.451, 22.519], [4.321, 5.12, 20.706], [9.194, 5.987, 15.602], [9.572, 7.891, 22.457], [4.458, 7.714, 18.347], [4.318, 2.592, 20.516], [2.57, 9.257, 20.992], [9.446, 9.069, 18.864], [0.784, 0.957, 16.849], [3.934, 6.148, 17.24], [6.15, 9.079, 18.8], [7.749, 7.791, 18.421], [9.573, 0.196, 22.517], [6.072, 5.444, 22.52], [7.881, 0.816, 16.835], [2.533, 1.138, 18.684], [7.774, 2.386, 18.358], [2.567, 0.194, 22.52], [9.35, 6.527, 18.409], [7.821, 5.123, 20.704], [0.824, 7.845, 20.503], [6.069, 2.637, 22.471], [9.57, 4.008, 21.001], [4.127, 1.024, 16.784], [2.55, 3.7, 18.849], [7.817, 7.116, 15.318], [2.511, 3.078, 10.166], [2.57, 3.85, 14.41], [6.213, 6.502, 18.44], [9.34, 5.505, 13.79], [2.359, 9.966, 13.57], [7.921, 8.478, 16.494], [5.914, 0.255, 14.823], [5.729, 1.6, 12.473]]}, "structure_after_r2SCAN": {"cell_angstrom": [10.5, 10.5, 28.0], "elements": "O Si O O O Si Si Si Si O O Si O O Si O O Si O O O Si O O O O O Si Si Si O O O O O Si O Si O Si O O O Si Si O O O Si Si O O Si O Si O O O O O O Si O O Si O O O O O O Si Hf O O Hf O Hf O Hf O O Hf O Hf O O O O O Hf Hf Hf O O Hf O O O Hf O Hf O Hf O O O O Hf Hf Hf Hf O Hf O O O Hf O O O O O Hf O Hf O O O O Hf O O O O Hf O O O O O Hf O O Al Mg O O Mg Al O O O", "tags": "000101101000011110101101111000110100010111000001100111101000011001010111222211211122221111112221221122221111221112222112212122111112211121222211111111111", "positions_angstrom": [[9.705, 2.914, 5.554], [5.353, 4.503, 6.965], [2.316, 9.972, 6.079], [6.102, 3.531, 10.849], [0.91, 6.389, 7.894], [9.033, 7.865, 12.402], [5.181, 0.212, 13.302], [0.956, 6.766, 6.295], [1.501, 6.806, 13.318], [6.154, 0.969, 8.16], [7.594, 1.298, 5.992], [10.492, 2.656, 8.704], [0.578, 3.699, 7.609], [6.784, 8.529, 10.213], [4.931, 2.557, 11.399], [1.686, 7.38, 10.248], [2.247, 9.896, 10.402], [9.18, 1.547, 6.331], [4.197, 8.099, 10.988], [6.654, 5.392, 6.585], [1.209, 3.108, 11.907], [2.618, 8.418, 11.024], [1.204, 1.643, 9.082], [10.158, 10.444, 10.37], [1.701, 6.449, 14.837], [5.297, 10.355, 10.445], [7.914, 7.255, 13.396], [7.882, 5.614, 7.591], [3.874, 9.891, 6.615], [2.011, 6.292, 9.08], [-0.105, 7.093, 12.981], [6.521, 6.072, 10.366], [5.508, 2.968, 6.448], [2.081, 5.581, 12.412], [10.183, 0.298, 5.981], [0.75, 9.684, 6.544], [4.953, 0.424, 5.913], [7.601, 7.207, 9.884], [9.308, 1.839, 7.929], [2.301, 4.002, 12.818], [9.339, 1.698, 12.094], [3.639, 3.429, 11.929], [0.666, 5.363, 5.472], [6.073, 1.426, 6.595], [3.725, 6.947, 6.778], [9.153, 5.271, 6.746], [5.13, 4.514, 8.586], [2.178, 4.817, 9.601], [10.037, 3.124, 11.701], [10.303, 4.247, 6.288], [4.221, 5.457, 6.32], [9.956, 3.276, 10.064], [1.011, 10.505, 9.527], [9.052, 9.47, 12.482], [6.323, 4.619, 9.7], [3.804, 10.355, 8.179], [9.361, 4.293, 12.462], [2.442, 7.147, 5.842], [4.506, 8.368, 6.54], [0.769, 9.697, 8.177], [0.193, 8.203, 6.078], [5.566, 8.96, 11.157], [5.938, 9.372, 12.655], [7.91, 7.113, 8.241], [4.909, 0.551, 9.129], [2.17, 8.242, 12.645], [7.689, 4.542, 8.812], [4.245, 1.933, 9.947], [3.37, 6.848, 8.374], [3.642, 0.06, 12.887], [8.886, 7.279, 10.874], [9.969, 0.217, 11.978], [0.333, 6.637, 21.949], [0.325, 2.635, 20.381], [0.333, 5.16, 20.565], [3.831, 1.383, 21.961], [0.33, 3.703, 16.561], [2.05, 10.196, 16.951], [2.083, 5.487, 22.381], [0.437, 2.401, 18.246], [6.018, 6.154, 15.449], [5.541, 1.358, 18.343], [5.58, 4.046, 20.855], [5.583, 0.235, 22.387], [0.329, 1.38, 21.96], [7.329, 10.414, 20.566], [0.695, 6.037, 17.352], [3.864, 3.736, 16.581], [2.081, 8.69, 18.59], [5.51, 3.816, 18.72], [5.427, 5.012, 16.948], [3.736, 2.444, 18.219], [7.331, 6.636, 21.951], [3.828, 7.884, 20.373], [0.331, 10.415, 20.559], [9.305, 4.96, 17.109], [2.08, 2.677, 22.335], [7.326, 2.636, 20.375], [0.124, 8.957, 16.805], [9.157, 10.429, 17.122], [5.584, 7.926, 22.329], [7.33, 1.385, 21.959], [3.832, 10.411, 20.572], [2.081, 4.045, 20.859], [9.168, 3.776, 18.753], [3.978, 9.012, 16.773], [9.117, 1.312, 18.559], [7.356, 3.972, 16.893], [5.581, 9.298, 20.857], [9.08, 9.301, 20.845], [5.412, 0.005, 16.795], [2.091, 4.896, 16.24], [0.856, 0.225, 12.705], [3.832, 6.631, 21.956], [2.075, 7.929, 22.326], [9.073, 2.681, 22.337], [7.327, 7.886, 20.366], [0.177, 7.688, 18.255], [1.984, 9.725, 15.106], [9.082, 5.491, 22.379], [3.83, 5.16, 20.566], [8.762, 6.016, 15.495], [9.081, 7.932, 22.316], [3.99, 7.728, 18.222], [3.828, 2.632, 20.376], [2.08, 9.297, 20.851], [8.971, 9.112, 18.723], [0.322, 0.974, 16.709], [3.487, 6.138, 17.157], [5.68, 9.119, 18.657], [7.294, 7.829, 18.284], [9.082, 0.237, 22.377], [5.581, 5.485, 22.379], [7.403, 0.858, 16.76], [2.054, 1.177, 18.561], [7.311, 2.421, 18.237], [2.076, 0.234, 22.38], [8.87, 6.56, 18.283], [7.33, 5.164, 20.564], [0.333, 7.886, 20.362], [5.578, 2.677, 22.33], [9.079, 4.048, 20.86], [3.674, 1.022, 16.693], [2.074, 3.762, 18.644], [7.405, 7.14, 15.162], [2.484, 3.071, 10.159], [2.276, 3.833, 14.374], [5.768, 6.547, 18.254], [9.133, 5.576, 13.718], [2.161, 9.987, 13.496], [7.478, 8.495, 16.352], [5.59, 0.262, 14.815], [5.6, 1.597, 12.476]]}, "run_times": ["melt and quench of 2 cells with the learned potential PET-MAD, 64 runs (153 atoms): 1,910 to 5,342 s each on 4 vCPUs (AMD EPYC, Intel Xeon).", "r²SCAN relaxation, 128 runs (153 atoms): 105 to 599 s each on 16 vCPUs (AMD EPYC, Intel Xeon).", "HSE06 single point, 3 runs (153 atoms): 315 to 392 s each on 16 vCPUs (AMD EPYC)."]}